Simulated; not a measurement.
{"formula": "Nd2Te3", "space_group": "Pnma", "property": "relaxed structure and ground state", "method": {"name": "r²SCAN+D4", "program": "our DFT code", "in_general": "The crystal is relaxed with density functional theory in our DFT code, a plane-wave PAW code, using r²SCAN+D4, with spin. That is r²SCAN, a meta-GGA functional, with the D4 correction for dispersion forces. DFT starts from a learned potential's guess (PET-MAD or PET-OMat) where that lies near the starting structure, and from the starting structure too where the guess goes far. A few collinear magnetic orders are tried wherever a moment survives, and the relaxation keeps the starting symmetry unless such an order lowers it. All this is at 0 K, for perfectly ordered crystals, without zero-point energy, spin–orbit coupling or a Hubbard U. D4 adds an attraction between pairs of atoms, whose strength goes by their elements, their numbers of neighbours and their estimated charges, and a term for triples. For many elements the pairs' strength can change abruptly with the number of neighbours, which put steps of up to 40 meV per atom in the energies of their measured crystals as we scaled the cells. Such steps turned up with Be, Na, Mg, K, Ca, Cr, Mn, Fe, Co, Ni, Rb, Sr, Tc, Ru, Pd, In, Sn, Cs, Ba, Eu, Re, Os, Tl and Pb, though seldom with some of them. Smaller ones, of up to about 7 meV per atom, also turned up with some of the other elements, most often Mo and W.", "caveats": ["Holding 4f in the core leaves false steps in formation energy. Beyond La's own error against measurement, our sesquioxides in plain r²SCAN are bound too weakly by 0.4 eV for each Pr, 0.25 for Nd and 0.1 for Sm, and too strongly by up to 0.1 for Tb to Er and 0.2 for Tm.", "The steps are smaller in alloys. The energy above competing phases mostly cancels these steps. A frozen 4f shell overstates the lanthanides' contraction. In our r²SCAN tests against measured cells, insulators' volumes were typically 2% too large with Pr or Nd and 1 to 2% too small with Dy to Tm, against 0.5% too large with Y, La or Lu.", "Spin–orbit coupling, which is left out, may narrow or close this gap. In our tests on 257 tellurides, pooled over methods from PBE and r²SCAN to hybrids and G₀W₀, it took 0.2 eV off the gap in the median, and up to 0.6.", "Our PAW files hold the 4f electrons of Nd in the core, as those of a trivalent ion, so its 4f moments and levels are left out unless a method treats that shell by name."]}, "notes": ["Nd is calculated as trivalent, with its 4f electrons held in the core, so their moment and levels are left out. Its PAW file is pslibrary's, regenerated by Quantum ESPRESSO 7.5's atomic code with an added f projector that was set by agreement with VASP.", "Holding 4f in the core leaves false steps in formation energy. Beyond La's own error against measurement, our sesquioxides in plain r²SCAN are bound too weakly by 0.4 eV for each Pr, 0.25 for Nd and 0.1 for Sm, and too strongly by up to 0.1 for Tb to Er and 0.2 for Tm. Gd's and Lu's, with 4f in the valence, are 0.15 and 0.2 too weak on that scale. The steps are smaller in alloys. The energy above competing phases mostly cancels these steps. A frozen 4f shell overstates the lanthanides' contraction. In our r²SCAN tests against measured cells, insulators' volumes were typically 2% too large with Pr or Nd and 1 to 2% too small with Dy to Tm, against 0.5% too large with Y, La or Lu."], "values": {"volume_Å3_per_atom": 32.69, "density_g_per_cm3": 6.82, "formation_energy_eV_per_atom": -1.747, "band_gap_eV": 0.18, "least_direct_gap_eV": 0.18, "magnetic_order_without_4f_moments": "none"}, "structure": {"cell": {"a": 12.309, "b": 4.419, "c": 12.018}, "sites": [["Nd", "4c", 0.0161, 0.25, 0.1874], ["Nd", "4c", 0.1958, 0.25, 0.4987], ["Te", "4c", 0.1192, 0.25, 0.9433], ["Te", "4c", 0.2746, 0.25, 0.1977], ["Te", "4c", 0.457, 0.25, 0.8762]], "relaxed_in": "r²SCAN+D4", "starting_structure": "a measured one from the Crystallography Open Database", "before_relaxation": {"space_group": "Pnma", "cell": {"a": 12.186, "b": 4.387, "c": 11.869}, "sites": [["Nd", "4c", 0.0153, 0.25, 0.1876], ["Nd", "4c", 0.196, 0.25, 0.4993], ["Te", "4c", 0.1196, 0.25, 0.9431], ["Te", "4c", 0.274, 0.25, 0.2], ["Te", "4c", 0.4562, 0.25, 0.8764]]}}, "measured": ["Measured at 153 K: a = 12.186 Å, b = 4.387 Å and c = 11.869 Å (Ijjaali and Ibers, Acta Crystallographica C, 2002; COD 2012921). The relaxed volume is 3.0% larger. In the measured cell, the relaxed fractional coordinates put every atom within 0.03 Å of its measured place."], "notes_on_the_results": {"notes": ["Relaxed Nd₂Te₃: space group Pnma, 20 atoms in the primitive cell, 32.69 Å³ per atom, 6.82 g/cm³", "Neighbours: Nd1 has 7 Te (5 at 3.18, 1 at 3.20 and 1 at 3.28 Å). Nd2 has 8 Te (7 at 3.24 to 3.30 and 1 at 3.74 Å). Te1 has 5 Nd (2 at 3.18, 1 at 3.20 and 2 at 3.24 Å). Te2 has 5 Nd (1 at 3.18, 3 at 3.28 and 1 at 3.74 Å). Te3 has 5 Nd (2 at 3.18, 2 at 3.25 and 1 at 3.30 Å).", "Formation energy: −1.747 eV per atom, from double hcp Nd (space group P6_3/mmc) and trigonal Te (space group P3_121).", "Magnetism: no moments survive from a start with parallel spins. Nd's 4f moment is left out, since its 4f electrons are held in the core.", "Band gap (r²SCAN+D4): 0.18 eV, direct, at Γ. Spin–orbit coupling, which is left out, may narrow or close this gap. In our tests on 257 tellurides, pooled over methods from PBE and r²SCAN to hybrids and G₀W₀, it took 0.2 eV off the gap in the median, and up to 0.6."]}, "run_times": {"this_calculation": ["The learned potential PET-OMat, first guess at the structure, which DFT may not use (20 atoms): 19 s on 4 vCPUs (Intel Xeon).", "Our DFT code, r²SCAN+D4 single point, 3 runs (20 atoms, 20 k-points): from 10 s (light settings) to 44 s (spin-polarised) on 4 vCPUs (AMD EPYC), summing to 71 s.", "Our DFT code, r²SCAN+D4 single point, 2 runs (20 atoms): 10 s (81 k-points) and 15 s (96 k-points) on 16 vCPUs (AMD EPYC).", "Our DFT code, r²SCAN+D4 relaxation (20 atoms, 32 k-points, 5 steps): 25 s on 16 vCPUs (Intel Xeon).", "Our DFT code, r²SCAN+D4 single point with band energies (20 atoms, 40 k-points, bands at 48 k-points): 30 s on 16 vCPUs (Intel Xeon).", "Our DFT code, r²SCAN+D4 single point with band energies (20 atoms, 40 k-points, bands at 4 k-points): 22 s on 4 vCPUs (Intel Xeon).", "Together these used 29 vCPU-minutes."]}}